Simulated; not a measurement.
{"subject": "A step of wet etching: the Si–N bond of Si(NH₂)₂–NH in the ring Si(NH₂)₂NH(SiH₂NH)₂, attacked in water by HF₂⁻, with 3 further water molecules", "context": "The cluster is a free molecule that stands for one site of silicon nitride, with no lattice to hold it. The etchant is met in buffered and dilute HF. Clusters and etchants are crossed systematically, so this needn't be a workable etch, and one step's rate isn't a film's etch rate.", "cluster_smiles": "N[Si:1]1(N)N[SiH2]N[SiH2][NH:2]1", "etchant_smiles": "[F-:3].F", "numbered_atoms": "1 is the centre, 2 leaves it, and 3 or an atom like it attacks. Protons on N, O, S and halogens are free to move, so the names are of the starting forms.", "total_charge": -1, "method": {"search": "A learned potential (OrbMol-v2), with a correction for the solvent that we fitted to DFT, searched at random for the complexes, intermediates and saddles, with protons passing directly or by way of the other molecules. It kept only paths on which the named etchant breaks the named bond, though a water may bind the centre too, and which leave the cluster's other bonds whole. So an attack by another of the molecules, on another bond or on a capping group may be faster. Most of that search ran on a quicker network that we taught to copy the potential, which then refined the lowest. All structures are closed shells, so no path by way of radicals, or of the solid's own electrons and holes, was searched.", "structures_and_vibrations": "B3LYP-D4 in PySCF, in a C-PCM continuum of water with SMD's radii (but at least 2 Å for metals), then converged the lowest candidates, followed each saddle downhill to both its ends by relaxations in short steps, and gave the vibrations, by differences of its forces. Its basis is def2-SVP on H to F, and def2-TZVP on heavier atoms without the main groups' f functions, with diffuse functions on N, chalcogens and halogens. Every structure, vibration and energy here is from DFT or beyond. ", "energies": "Final energies are single points by PySCF, in the def2-TZVPD basis with density fitting, in SMD's continuum of water at 25 °C, with SMD18's radii for Br and I and at least 2 Å for each metal. Elements past Kr have def2's scalar-relativistic core potentials, and there is no other relativity, no spin–orbit coupling and no counterpoise correction. The second continuum is C-PCM, with 1.2 times the van der Waals radii (1.32 Å for H, and at least 2.4 Å for metals) and no surface tensions. The values in a vacuum are on the same structures. There most ions with two or more negative charges don't bind their last electrons, which only the basis holds in. CCSD(T) is a composite estimate of its basis limit in a vacuum, with ωB97M-V's solvation energy added: Hartree–Fock in quadruple zeta, MP2's correlation extrapolated from triple and quadruple zeta (both by PySCF), and Psi4's DLPNO-CCSD(T) less its local MP2 in triple zeta, with its normal cut-offs, but for a tight one on pairs and looser ones on triples. The bases are jun-cc-pV(n+d)Z for H, B to F and Al to Cl, cc-pwCVnZ for the d block, and aug-cc-pwCVnZ less its highest diffuse shell for the heavier p block, with core potentials from Cu on. The d block's outer cores and the heavier p block's d shells are correlated, and other cores are frozen. On 14 small reactions of ours, the local approximation was 0.014 eV (0.6% of their mean size) from canonical CCSD(T) on average, and at most 0.04 eV (3%), and bound every complex a little too weakly.", "charges_and_bond_orders": "Charges, Wiberg's bond orders (both in intrinsic atomic orbitals) and frontier levels are ωB97M-V's in SMD. Atoms are numbered by their lines in that point's own structure, and angles are in degrees.", "free_energies": "A free energy adds to each method's energy the zero-point and thermal terms of a rigid rotor and harmonic oscillator, with Grimme's free-rotor entropy for soft modes, at 1 mol/L. Each state is the lowest arrangement that was found for it, with no symmetry number or entropy of conformers, so values are for one bond. Changes of conformer and of hydrogen bonds, the moves of protons away from an intermediate's centre or within the reactants' and products' complexes, and a metal's uptake of water are all taken to be fast.", "barriers_and_rates": "The barrier is the largest rise in free energy along the path, from the separate reactants, their complex, or any intermediate that is reached before that rise's top. B3LYP-D4, with estimated thermal terms, judges which minima off the path are so reached. But where such a minimum seemed deep enough to raise the barrier, and its way in lay within about 30 kJ/mol of that top, ωB97M-V at 25 °C settles it for all methods. Every method's barrier is along the path that is lowest by ωB97M-V, which needn't be its own lowest. Rates are Eyring's, with no tunnelling or recrossing. The continuum is that of pure water at 25 °C at every temperature, which is a rough stand-in for a hot or concentrated bath, and its own entropy is counted in the energy. Bringing molecules together costs a gas's entropy here, so a barrier from the separate reactants probably grows too fast with temperature, by roughly 15 kJ/mol in 100 K, and these rates give no reliable activation energy."}, "known_errors": "These calculations missed their check against measurements, in every method. On 31 measured rates of molecules in water, ωB97M-V's barriers are 13 kJ/mol (17%) off on average, which is over a hundredfold in rate. It orders 49 of 53 clearly different pairs of molecules' rates rightly, but its differences are about as far off as the measured ones are large. Against 19 etch rates of Si, Ge and their compounds, each taken as one site's barrier, it's 27 kJ/mol (30%) off, and orders only 16 of 21 clear pairs rightly, so it doesn't predict selectivities. Its 22 activation energies are 30 kJ/mol (51%) too low on average. No molecule tested an oxidation, fluoride's attack on Si, or any bond of Si or Ge but Si–O, and nothing tested HfO₂, ZrO₂, a low-k film or any III–V compound but AlN. For Si–N bonds, ωB97M-V's barriers are 38 kJ/mol (40%) too low on average against six etch rates of silicon nitride, and they wrongly make it faster than silica in dilute HF. In our own tests, three new searches in place of the one, with an earlier and less thorough way of following them up, moved 102 barriers by 4 kJ/mol (6%) on average, 13 of them by over 10, and by at most 26. Converging and vibrating the structures again in a triple-zeta basis on every atom moved 21 smaller cases' barriers by 1.2 kJ/mol (1.4%) on average, and by at most 4. The forces leave out the grid's response. Adding it, on a finer grid, moved 34 structures' free energies by 0.3 kJ/mol on average (0.4% of a typical barrier), and by at most 3.", "separate_reactants": {"about": "The zero of every level is the cluster alone at 1 mol/L, and the etchant together with its waters at 1 mol/L, each in the continuum. The etchant's waters are arranged as in a further search, for forms with fewer hydrogen bonds, whose softer vibrations lower the free energy. ", "cluster": {"centre": "Si2", "centre's_charge": 1.74, "centre's_neighbours": [{"atoms": "Si2–N8", "group": "NH(Si), which leaves", "length_ang": 1.729, "bond_order": 0.75, "charge": -1.21, "hydrogen_bonds_accepted": 0}, {"atoms": "Si2–N1", "group": "NH₂", "length_ang": 1.717, "bond_order": 0.82, "charge": -1.05, "hydrogen_bonds_accepted": 0, "angle_from_the_leaving_atom": 105}, {"atoms": "Si2–N3", "group": "NH₂", "length_ang": 1.718, "bond_order": 0.82, "charge": -1.05, "hydrogen_bonds_accepted": 0, "angle_from_the_leaving_atom": 121}, {"atoms": "Si2–N4", "group": "NH(Si)", "length_ang": 1.736, "bond_order": 0.74, "charge": -1.2, "hydrogen_bonds_accepted": 0, "angle_from_the_leaving_atom": 103}], "highest_filled_eV": -9.247, "lowest_empty_eV": 0.803}, "etchant_with_its_waters": {"molecules": "HF₂⁻ + 3 H₂O", "highest_filled_eV": -11.33, "imaginary_modes_counted_as_real_per_cm": ["52i"]}}, "mechanism": "associative: the centre takes a new group, and the bond breaks afterwards", "lowest_path_found": [{"point": "the reactants' complex", "molecules": "Si₃H₁₂N₅⁺ + 2 F⁻ + 3 H₂O", "free_energy_at_25_C_kJ_per_mol": {"ωB97M-V": 31.2, "PBE0-D3(BJ)": 22.1, "r²SCAN-D4": 18.0, "LC-ωPBE-D3(BJ)": 27.2, "ωB97M-V in C-PCM": 41.5}, "energy_without_thermal_terms_by_ωB97M-V_kJ_per_mol": -53.3, "centre": "Si2", "centre's_charge": 1.77, "centre's_neighbours": [{"atoms": "Si2–N8", "group": "NH(Si), which leaves", "length_ang": 1.701, "bond_order": 0.83, "charge": -1.19, "hydrogen_bonds_accepted": 0}, {"atoms": "Si2–N1", "group": "NH₂", "length_ang": 1.711, "bond_order": 0.83, "charge": -1.02, "hydrogen_bonds_accepted": 1, "angle_from_the_leaving_atom": 111}, {"atoms": "Si2–N3", "group": "NH₃", "length_ang": 1.82, "bond_order": 0.57, "charge": -0.83, "hydrogen_bonds_accepted": 0, "angle_from_the_leaving_atom": 111}, {"atoms": "Si2–N4", "group": "NH(Si)", "length_ang": 1.701, "bond_order": 0.82, "charge": -1.21, "hydrogen_bonds_accepted": 0, "angle_from_the_leaving_atom": 109}]}, {"point": "saddle 1", "what": "Between the two ends of its descents, Si2–F9 forms.", "unstable_mode_per_cm": "131i", "that_mode_mostly_changes": ["Si2–F9"], "free_energy_at_25_C_kJ_per_mol": {"ωB97M-V": 43.8, "PBE0-D3(BJ)": 43.0, "r²SCAN-D4": 33.8, "LC-ωPBE-D3(BJ)": 44.0, "ωB97M-V in C-PCM": 57.8}, "energy_without_thermal_terms_by_ωB97M-V_kJ_per_mol": -44.6, "centre": "Si2", "centre's_charge": 1.74, "centre's_neighbours": [{"atoms": "Si2–N8", "group": "NH(Si), which leaves", "length_ang": 1.742, "bond_order": 0.75, "charge": -1.2, "hydrogen_bonds_accepted": 0}, {"atoms": "Si2–N1", "group": "NH₂", "length_ang": 1.72, "bond_order": 0.82, "charge": -1.0, "hydrogen_bonds_accepted": 1, "angle_from_the_leaving_atom": 101}, {"atoms": "Si2–N3", "group": "NH₃", "length_ang": 1.846, "bond_order": 0.55, "charge": -0.79, "hydrogen_bonds_accepted": 0, "angle_from_the_leaving_atom": 102}, {"atoms": "Si2–N4", "group": "NH(Si)", "length_ang": 1.709, "bond_order": 0.81, "charge": -1.18, "hydrogen_bonds_accepted": 0, "angle_from_the_leaving_atom": 103}, {"atoms": "Si2–F9", "group": "F", "length_ang": 2.353, "bond_order": 0.16, "charge": -0.69, "hydrogen_bonds_accepted": 2, "angle_from_the_leaving_atom": 176}]}, {"point": "intermediate 1", "what": "an adduct", "molecules": "Si₃H₁₂N₅F + F⁻ + 3 H₂O", "free_energy_at_25_C_kJ_per_mol": {"ωB97M-V": 12.7, "PBE0-D3(BJ)": 12.5, "r²SCAN-D4": 4.5, "LC-ωPBE-D3(BJ)": 14.6, "ωB97M-V in C-PCM": 20.1}, "energy_without_thermal_terms_by_ωB97M-V_kJ_per_mol": -86.9, "centre": "Si2", "centre's_charge": 1.76, "centre's_neighbours": [{"atoms": "Si2–N8", "group": "NH(Si), which leaves", "length_ang": 1.753, "bond_order": 0.73, "charge": -1.19, "hydrogen_bonds_accepted": 0}, {"atoms": "Si2–N1", "group": "NH₂", "length_ang": 1.74, "bond_order": 0.79, "charge": -1.0, "hydrogen_bonds_accepted": 1, "angle_from_the_leaving_atom": 124}, {"atoms": "Si2–N3", "group": "NH₃", "length_ang": 2.04, "bond_order": 0.39, "charge": -0.78, "hydrogen_bonds_accepted": 0, "angle_from_the_leaving_atom": 89}, {"atoms": "Si2–N4", "group": "NH(Si)", "length_ang": 1.767, "bond_order": 0.69, "charge": -1.18, "hydrogen_bonds_accepted": 1, "angle_from_the_leaving_atom": 113}, {"atoms": "Si2–F9", "group": "F", "length_ang": 1.728, "bond_order": 0.48, "charge": -0.66, "hydrogen_bonds_accepted": 0, "angle_from_the_leaving_atom": 92}]}, {"point": "saddle 2", "what": "Between the two ends of its descents, H29 moves from O12 to N8.", "unstable_mode_per_cm": "809i", "that_mode_mostly_changes": ["O12–H29", "N8–H29"], "free_energy_at_25_C_kJ_per_mol": {"ωB97M-V": 49.5, "PBE0-D3(BJ)": 42.0, "r²SCAN-D4": 29.5, "LC-ωPBE-D3(BJ)": 46.4, "ωB97M-V in C-PCM": 54.9}, "energy_without_thermal_terms_by_ωB97M-V_kJ_per_mol": -32.1, "note": "By ωB97M-V, with the thermal terms, it lies under a neighbouring minimum, and so is no barrier from that side.", "centre": "Si2", "centre's_charge": 1.76, "centre's_neighbours": [{"atoms": "Si2–N8", "group": "NH₂(Si), which leaves", "length_ang": 1.923, "bond_order": 0.5, "charge": -1.05, "hydrogen_bonds_accepted": 0}, {"atoms": "Si2–N1", "group": "NH₂", "length_ang": 1.714, "bond_order": 0.85, "charge": -1.03, "hydrogen_bonds_accepted": 0, "angle_from_the_leaving_atom": 92}, {"atoms": "Si2–N3", "group": "NH₃", "length_ang": 1.869, "bond_order": 0.52, "charge": -0.8, "hydrogen_bonds_accepted": 0, "angle_from_the_leaving_atom": 87}, {"atoms": "Si2–N4", "group": "NH(Si)", "length_ang": 1.74, "bond_order": 0.76, "charge": -1.19, "hydrogen_bonds_accepted": 0, "angle_from_the_leaving_atom": 93}, {"atoms": "Si2–F9", "group": "F", "length_ang": 1.738, "bond_order": 0.47, "charge": -0.67, "hydrogen_bonds_accepted": 0, "angle_from_the_leaving_atom": 174}], "other_changing_bonds": [{"atoms": "N8–H29", "length_ang": 1.215, "bond_order": 0.51}, {"atoms": "O12–H29", "length_ang": 1.315, "bond_order": 0.34}]}, {"point": "intermediate 2", "what": "an adduct", "molecules": "Si₃H₁₃N₅F⁺ + F⁻ + OH⁻ + 2 H₂O", "free_energy_at_25_C_kJ_per_mol": {"ωB97M-V": 56.9, "PBE0-D3(BJ)": 51.4, "r²SCAN-D4": 39.9, "LC-ωPBE-D3(BJ)": 55.0, "ωB97M-V in C-PCM": 61.8}, "energy_without_thermal_terms_by_ωB97M-V_kJ_per_mol": -37.0, "centre": "Si2", "centre's_charge": 1.77, "centre's_neighbours": [{"atoms": "Si2–N8", "group": "NH₂(Si), which leaves", "length_ang": 1.991, "bond_order": 0.43, "charge": -0.98, "hydrogen_bonds_accepted": 0}, {"atoms": "Si2–N1", "group": "NH₂", "length_ang": 1.709, "bond_order": 0.85, "charge": -1.03, "hydrogen_bonds_accepted": 0, "angle_from_the_leaving_atom": 89}, {"atoms": "Si2–N3", "group": "NH₃", "length_ang": 1.847, "bond_order": 0.55, "charge": -0.82, "hydrogen_bonds_accepted": 0, "angle_from_the_leaving_atom": 86}, {"atoms": "Si2–N4", "group": "NH(Si)", "length_ang": 1.738, "bond_order": 0.76, "charge": -1.19, "hydrogen_bonds_accepted": 0, "angle_from_the_leaving_atom": 92}, {"atoms": "Si2–F9", "group": "F", "length_ang": 1.72, "bond_order": 0.48, "charge": -0.66, "hydrogen_bonds_accepted": 0, "angle_from_the_leaving_atom": 175}]}, {"point": "saddle 3", "what": "Between the two ends of its descents, H17 moves from N3 to O13.", "unstable_mode_per_cm": "834i", "that_mode_mostly_changes": ["O13–H17", "N3–H17"], "free_energy_at_25_C_kJ_per_mol": {"ωB97M-V": 50.9, "PBE0-D3(BJ)": 43.8, "r²SCAN-D4": 31.1, "LC-ωPBE-D3(BJ)": 48.5, "ωB97M-V in C-PCM": 53.7}, "energy_without_thermal_terms_by_ωB97M-V_kJ_per_mol": -33.7, "note": "By ωB97M-V, with the thermal terms, it lies under a neighbouring minimum, and so is no barrier from that side.", "centre": "Si2", "centre's_charge": 1.77, "centre's_neighbours": [{"atoms": "Si2–N8", "group": "NH₂(Si), which leaves", "length_ang": 2.007, "bond_order": 0.42, "charge": -0.98, "hydrogen_bonds_accepted": 0}, {"atoms": "Si2–N1", "group": "NH₂", "length_ang": 1.715, "bond_order": 0.83, "charge": -1.03, "hydrogen_bonds_accepted": 0, "angle_from_the_leaving_atom": 89}, {"atoms": "Si2–N3", "group": "NH₃", "length_ang": 1.814, "bond_order": 0.6, "charge": -0.88, "hydrogen_bonds_accepted": 0, "angle_from_the_leaving_atom": 86}, {"atoms": "Si2–N4", "group": "NH(Si)", "length_ang": 1.746, "bond_order": 0.75, "charge": -1.19, "hydrogen_bonds_accepted": 0, "angle_from_the_leaving_atom": 92}, {"atoms": "Si2–F9", "group": "F", "length_ang": 1.725, "bond_order": 0.48, "charge": -0.66, "hydrogen_bonds_accepted": 0, "angle_from_the_leaving_atom": 176}], "other_changing_bonds": [{"atoms": "N3–H17", "length_ang": 1.227, "bond_order": 0.5}, {"atoms": "O13–H17", "length_ang": 1.296, "bond_order": 0.36}]}, {"point": "intermediate 3", "what": "an adduct", "molecules": "Si₃H₁₂N₅F + F⁻ + 3 H₂O", "free_energy_at_25_C_kJ_per_mol": {"ωB97M-V": 25.6, "PBE0-D3(BJ)": 22.9, "r²SCAN-D4": 13.9, "LC-ωPBE-D3(BJ)": 28.5, "ωB97M-V in C-PCM": 33.0}, "energy_without_thermal_terms_by_ωB97M-V_kJ_per_mol": -75.3, "centre": "Si2", "centre's_charge": 1.76, "centre's_neighbours": [{"atoms": "Si2–N8", "group": "NH₂(Si), which leaves", "length_ang": 2.056, "bond_order": 0.39, "charge": -0.97, "hydrogen_bonds_accepted": 0}, {"atoms": "Si2–N1", "group": "NH₂", "length_ang": 1.753, "bond_order": 0.75, "charge": -1.0, "hydrogen_bonds_accepted": 1, "angle_from_the_leaving_atom": 87}, {"atoms": "Si2–N3", "group": "NH₂", "length_ang": 1.752, "bond_order": 0.75, "charge": -1.0, "hydrogen_bonds_accepted": 1, "angle_from_the_leaving_atom": 88}, {"atoms": "Si2–N4", "group": "NH(Si)", "length_ang": 1.753, "bond_order": 0.73, "charge": -1.19, "hydrogen_bonds_accepted": 0, "angle_from_the_leaving_atom": 92}, {"atoms": "Si2–F9", "group": "F", "length_ang": 1.726, "bond_order": 0.48, "charge": -0.66, "hydrogen_bonds_accepted": 0, "angle_from_the_leaving_atom": 176}]}, {"point": "saddle 4", "what": "Between the two ends of its descents, Si2–N8 breaks.", "unstable_mode_per_cm": "161i", "that_mode_mostly_changes": ["Si2–N8"], "free_energy_at_25_C_kJ_per_mol": {"ωB97M-V": 29.6, "PBE0-D3(BJ)": 29.9, "r²SCAN-D4": 20.2, "LC-ωPBE-D3(BJ)": 36.7, "ωB97M-V in C-PCM": 36.1}, "energy_without_thermal_terms_by_ωB97M-V_kJ_per_mol": -66.0, "centre": "Si2", "centre's_charge": 1.81, "centre's_neighbours": [{"atoms": "Si2–N8", "group": "NH₂(Si), which leaves", "length_ang": 2.469, "bond_order": 0.2, "charge": -1.0, "hydrogen_bonds_accepted": 0}, {"atoms": "Si2–N1", "group": "NH₂", "length_ang": 1.733, "bond_order": 0.78, "charge": -1.0, "hydrogen_bonds_accepted": 1, "angle_from_the_leaving_atom": 81}, {"atoms": "Si2–N3", "group": "NH₂", "length_ang": 1.733, "bond_order": 0.78, "charge": -1.0, "hydrogen_bonds_accepted": 1, "angle_from_the_leaving_atom": 81}, {"atoms": "Si2–N4", "group": "NH(Si)", "length_ang": 1.731, "bond_order": 0.74, "charge": -1.2, "hydrogen_bonds_accepted": 0, "angle_from_the_leaving_atom": 88}, {"atoms": "Si2–F9", "group": "F", "length_ang": 1.676, "bond_order": 0.54, "charge": -0.63, "hydrogen_bonds_accepted": 0, "angle_from_the_leaving_atom": 172}]}, {"point": "the products' complex", "molecules": "Si₃H₁₄N₅OF + F⁻ + 2 H₂O", "free_energy_at_25_C_kJ_per_mol": {"ωB97M-V": -54.3, "PBE0-D3(BJ)": -43.7, "r²SCAN-D4": -62.5, "LC-ωPBE-D3(BJ)": -43.9, "ωB97M-V in C-PCM": -48.8}, "energy_without_thermal_terms_by_ωB97M-V_kJ_per_mol": -145.7, "centre": "Si2", "centre's_charge": 1.8, "centre's_neighbours": [{"atoms": "Si2–N8", "group": "NH₂(Si), which leaves", "length_ang": 3.962, "bond_order": 0, "charge": -1.05, "hydrogen_bonds_accepted": 0}, {"atoms": "Si2–N1", "group": "NH₃", "length_ang": 2.031, "bond_order": 0.4, "charge": -0.77, "hydrogen_bonds_accepted": 0}, {"atoms": "Si2–N3", "group": "NH₂", "length_ang": 1.749, "bond_order": 0.74, "charge": -1.02, "hydrogen_bonds_accepted": 1}, {"atoms": "Si2–N4", "group": "NH(Si)", "length_ang": 1.737, "bond_order": 0.76, "charge": -1.19, "hydrogen_bonds_accepted": 0}, {"atoms": "Si2–F9", "group": "F", "length_ang": 1.721, "bond_order": 0.47, "charge": -0.63, "hydrogen_bonds_accepted": 0}, {"atoms": "Si2–O12", "group": "OH", "length_ang": 1.671, "bond_order": 0.71, "charge": -0.94, "hydrogen_bonds_accepted": 0}], "imaginary_modes_counted_as_real_per_cm": ["65i"]}], "barrier": {"at_25_C_kJ_per_mol": {"ωB97M-V": 56.9, "PBE0-D3(BJ)": 51.4, "r²SCAN-D4": 39.9, "LC-ωPBE-D3(BJ)": 55.0, "ωB97M-V in C-PCM": 61.8}, "range_over_the_methods_kJ_per_mol": 21.9, "that_range_as_percent_of_ωB97M-V's_barrier": 38, "by_ωB97M-V_it_runs": "from the separate reactants to intermediate 2", "its_parts_by_ωB97M-V_kJ_per_mol": {"energy_in_a_vacuum": -36.5, "the_continuum": -0.5, "zero_point_energy": 25.8, "thermal_enthalpy": -8.8, "minus_T_times_entropy": 76.9}, "the_same_rise_by_the_structures'_B3LYP-D4_kJ_per_mol": 61.5}, "rates": [{"celsius": 25, "barrier_by_ωB97M-V_kJ_per_mol": 56.9, "log10_of_the_rate_per_second_with_1_mol_per_L_of_etchant": {"ωB97M-V": 2.8, "PBE0-D3(BJ)": 3.8, "r²SCAN-D4": 5.8, "LC-ωPBE-D3(BJ)": 3.2, "ωB97M-V in C-PCM": 2.0}, "log10_of_the_dilute_rate_constant_from_the_separate_reactants_by_ωB97M-V_L_per_mol_s": 2.8}, {"celsius": 80, "barrier_by_ωB97M-V_kJ_per_mol": 70.2, "log10_of_the_rate_per_second_with_1_mol_per_L_of_etchant": {"ωB97M-V": 2.5, "PBE0-D3(BJ)": 3.3, "r²SCAN-D4": 5.0, "LC-ωPBE-D3(BJ)": 2.8, "ωB97M-V in C-PCM": 1.8}}], "net_reaction": {"about": "That bond's reaction with the neutral reagent, between separate molecules in the continuum with no explicit water, each at 1 mol/L but for water, which is pure. Against eight measured equilibria, ωB97M-V's net reactions are 28 kJ/mol (109%) too favourable for the four in which HF replaces a borate's OH, and 6 (47%) off on average for the rest. Against the NBS tables (Wagman et al., J. Phys. Chem. Ref. Data 11, Suppl. 2, 1982), ωB97M-V in SMD hydrates a lone HF 14 kJ/mol (43%) too weakly, and a water 4 kJ/mol (16%) too strongly, which by itself makes the side with HF too high.", "smiles": "F + N[Si]1(N)N[SiH2]N[SiH2]N1 >> N[SiH2]N[SiH2]N[Si](N)(N)F", "free_energy_at_25_C_kJ_per_mol": {"ωB97M-V": -69.5, "PBE0-D3(BJ)": -67.0, "r²SCAN-D4": -74.3, "LC-ωPBE-D3(BJ)": -65.8, "CCSD(T)": -63.2, "ωB97M-V in C-PCM": -68.6}, "energy_without_thermal_terms_by_ωB97M-V_kJ_per_mol": -107.5}, "other_saddles_or_held_points": {"about": "These are the structures' own B3LYP-D4 energies, with no thermal terms, above the reactants' complex. None is on the paths above.", "list": [{"between": ["intermediate 1", "an adduct"], "is_a_saddle": true, "energy_kJ_per_mol": 48.7, "changing_bonds_ang": ["N–H 1.16", "O–H 1.41"]}, {"between": ["the reactants' complex", "intermediate 3"], "is_a_saddle": true, "energy_kJ_per_mol": 56.6, "changing_bonds_ang": ["Si–F 2.48"]}]}, "starts_in_the_search": 10567, "series": ["Si(NH₂)₂ in a ring of NH and SiH₂, in which what changes is the ring's size", "Si(NH₂)₂–NH in the ring Si(NH₂)₂NH(SiH₂NH)₂ with each etchant"], "structures_ang": {"the separate cluster": ["N -1.972 -1.270 1.023", "Si -0.538 -1.023 0.110", "N -0.107 -2.603 -0.409", "N 0.904 -0.410 0.858", "Si 1.445 1.198 1.162", "N 0.915 2.140 -0.181", "Si 0.084 1.504 -1.559", "N -0.930 0.209 -1.038", "H -2.522 -0.470 1.327", "H -2.019 -2.021 1.708", "H -0.824 -3.228 -0.771", "H 0.777 -2.756 -0.890", "H 1.495 -1.135 1.268", "H 0.911 1.803 2.416", "H 2.924 1.151 1.323", "H 0.984 3.156 -0.107", "H -0.739 2.572 -2.177", "H 1.061 1.038 -2.584", "H -1.848 0.144 -1.478"], "the reactants' complex": ["N 0.145 0.164 1.755", "Si 0.439 -0.024 0.080", "N -1.195 -0.578 -0.499", "N 0.837 1.363 -0.821", "Si 1.990 1.597 -2.081", "N 2.700 0.057 -2.404", "Si 2.818 -1.361 -1.433", "N 1.613 -1.224 -0.199", "F -2.886 1.366 0.120", "F -2.327 -2.509 0.943", "O -3.569 -0.395 2.017", "O -0.334 -2.607 2.632", "O -1.236 3.349 0.122", "H -0.751 0.551 2.051", "H 0.892 0.568 2.320", "H -1.586 -1.416 0.023", "H -1.184 -0.807 -1.498", "H 0.263 2.183 -0.573", "H 2.992 2.618 -1.668", "H 1.361 2.107 -3.328", "H 3.139 -0.024 -3.324", "H 2.612 -2.554 -2.295", "H 4.149 -1.529 -0.787", "H -1.906 0.198 -0.358", "H 1.609 -1.983 0.486", "H -3.142 -1.211 1.656", "H -3.355 0.302 1.350", "H -1.116 -2.669 2.019", "H -0.044 -1.681 2.486", "H -1.904 2.604 0.160", "H -1.026 3.544 1.047"], "saddle 1": ["N 0.079 0.190 1.730", "Si 0.188 0.056 0.019", "N -1.113 -1.067 -0.655", "N 0.451 1.324 -1.097", "Si 1.901 1.655 -1.978", "N 2.606 0.157 -2.473", "Si 2.624 -1.268 -1.504", "N 1.625 -0.915 -0.147", "F -1.843 1.223 0.252", "F -2.479 -2.589 1.023", "O -3.610 -0.242 1.610", "O -0.600 -2.403 2.835", "O -1.292 3.630 1.073", "H -0.624 0.821 2.104", "H 0.968 0.324 2.212", "H -0.727 -1.685 -1.376", "H -1.861 -0.514 -1.086", "H -0.322 1.978 -1.204", "H 2.854 2.436 -1.141", "H 1.576 2.467 -3.175", "H 2.920 0.085 -3.441", "H 2.156 -2.411 -2.340", "H 3.967 -1.648 -0.989", "H -1.597 -1.696 0.057", "H 1.873 -1.438 0.694", "H -3.253 -1.149 1.440", "H -2.982 0.347 1.127", "H -1.342 -2.581 2.199", "H -0.302 -1.512 2.540", "H -1.505 2.708 0.760", "H -0.337 3.716 0.933"], "intermediate 1": ["N 0.491 1.229 -1.507", "Si -0.227 1.193 0.079", "N 0.377 -0.755 0.114", "N -1.896 0.681 0.349", "Si -2.441 -0.066 1.817", "N -1.076 -0.331 2.848", "Si 0.395 0.573 3.027", "N 0.655 1.452 1.571", "F -0.633 2.867 -0.056", "F 0.069 -1.596 -2.537", "O 3.269 0.529 -1.379", "O 2.614 -1.927 -2.605", "O -2.452 -1.111 -1.915", "H 0.410 0.392 -2.089", "H 0.306 2.060 -2.063", "H 0.188 -1.219 -0.794", "H -0.035 -1.331 0.852", "H -2.543 1.417 0.056", "H -3.490 0.811 2.406", "H -3.061 -1.401 1.604", "H -1.144 -1.164 3.437", "H 0.379 1.553 4.148", "H 1.449 -0.430 3.345", "H 0.855 2.439 1.737", "H 1.391 -0.797 0.246", "H 3.133 -0.341 -1.817", "H 2.355 0.908 -1.368", "H 1.616 -1.821 -2.627", "H 2.888 -1.967 -3.533", "H -2.314 -0.520 -1.141", "H -1.530 -1.330 -2.207"], "saddle 2": ["N 0.913 -0.555 -2.365", "Si -0.499 -0.329 -1.421", "N -0.961 1.420 -0.951", "N -1.653 -1.512 -0.875", "Si -1.984 -2.406 0.557", "N -0.477 -2.715 1.341", "Si 0.994 -1.946 0.905", "N 0.514 -0.402 0.211", "F -1.419 -0.092 -2.877", "F 1.133 3.094 -0.852", "O 2.944 1.395 -0.180", "O -0.819 0.983 1.846", "O 0.407 3.394 1.708", "H 0.883 -0.596 -3.378", "H 1.832 -0.766 -1.990", "H -1.705 1.797 -1.541", "H -0.140 2.085 -1.000", "H -2.356 -1.689 -1.594", "H -2.680 -3.663 0.170", "H -2.900 -1.697 1.495", "H -0.486 -3.283 2.189", "H 1.802 -2.700 -0.087", "H 1.832 -1.728 2.109", "H 1.356 0.184 0.083", "H 2.274 2.092 -0.448", "H 3.235 1.658 0.704", "H -1.271 1.446 0.038", "H -1.284 0.463 2.516", "H -0.117 0.198 1.058", "H 0.694 3.338 0.764", "H -0.061 2.533 1.864"], "intermediate 2": ["N -1.020 -0.370 -2.188", "Si -0.596 -1.156 -0.731", "N -1.505 -0.716 0.815", "N 0.664 -2.330 -0.491", "Si 2.274 -2.424 0.112", "N 3.062 -0.942 -0.300", "Si 2.249 0.386 -1.010", "N 0.617 0.361 -0.293", "F -1.755 -2.391 -1.032", "F 0.537 0.178 2.404", "O -0.902 2.807 -0.898", "O -1.097 2.227 2.792", "O -2.634 1.702 0.641", "H -0.628 0.500 -2.529", "H -1.685 -0.781 -2.834", "H -0.840 -0.536 1.599", "H -2.065 0.202 0.712", "H 0.313 -3.261 -0.722", "H 2.358 -2.624 1.586", "H 2.917 -3.611 -0.512", "H 4.000 -0.779 0.068", "H 2.065 0.306 -2.476", "H 2.941 1.648 -0.664", "H 0.721 0.375 0.755", "H -2.158 -1.450 1.099", "H -0.527 3.541 -0.392", "H -1.652 2.431 -0.308", "H 0.107 1.238 -0.524", "H -1.732 2.086 2.035", "H -0.451 1.480 2.695", "H -3.579 1.902 0.590"], "saddle 3": ["N -1.014 -0.351 -2.181", "Si -0.616 -1.139 -0.711", "N -1.507 -0.681 0.802", "N 0.650 -2.325 -0.519", "Si 2.246 -2.441 0.108", "N 3.058 -0.968 -0.292", "Si 2.261 0.369 -1.004", "N 0.633 0.373 -0.285", "F -1.782 -2.368 -1.038", "F 0.628 0.294 2.406", "O -0.937 2.847 -0.902", "O -1.062 2.250 2.826", "O -2.620 1.573 0.657", "H -0.601 0.506 -2.528", "H -1.667 -0.764 -2.839", "H -0.860 -0.513 1.591", "H -2.110 0.382 0.699", "H 0.296 -3.248 -0.779", "H 2.313 -2.640 1.583", "H 2.885 -3.636 -0.505", "H 3.990 -0.811 0.095", "H 2.078 0.286 -2.470", "H 2.981 1.619 -0.669", "H 0.738 0.399 0.765", "H -2.177 -1.399 1.087", "H -0.601 3.582 -0.369", "H -1.652 2.420 -0.334", "H 0.130 1.248 -0.523", "H -1.714 2.082 2.103", "H -0.391 1.523 2.704", "H -3.577 1.530 0.522"], "intermediate 3": ["N 0.444 -0.375 1.891", "Si -0.948 0.037 0.908", "N -1.071 1.620 0.168", "N -2.157 -1.196 0.605", "Si -2.721 -2.168 -0.692", "N -1.318 -2.799 -1.487", "Si 0.266 -2.304 -1.072", "N 0.146 -0.554 -0.729", "F -1.787 0.611 2.303", "F 2.740 0.361 -0.896", "O 2.714 1.282 1.540", "O 1.056 3.383 0.751", "O 2.024 2.678 -1.872", "H 1.014 -1.169 1.606", "H 0.239 -0.471 2.884", "H -1.025 1.704 -0.846", "H 2.321 1.780 -1.560", "H -2.789 -1.253 1.406", "H -3.589 -3.230 -0.118", "H -3.544 -1.443 -1.702", "H -1.440 -3.306 -2.365", "H 0.820 -2.907 0.160", "H 1.181 -2.553 -2.208", "H -1.854 2.178 0.506", "H 1.111 -0.143 -0.679", "H 2.845 0.955 0.607", "H 1.902 0.774 1.801", "H 0.282 2.777 0.591", "H 1.734 2.763 1.111", "H 1.671 3.082 -1.052", "H -0.268 -0.114 -1.559"], "saddle 4": ["N 0.436 -0.282 2.004", "Si -1.042 0.025 1.154", "N -1.265 1.459 0.206", "N -2.036 -1.342 0.779", "Si -2.730 -1.970 -0.664", "N -1.421 -2.521 -1.649", "Si 0.226 -2.261 -1.229", "N 0.382 -0.576 -0.771", "F -1.857 0.598 2.502", "F 3.116 0.337 -0.602", "O 2.588 1.544 1.618", "O 0.863 3.340 0.388", "O 2.152 2.337 -1.978", "H 1.040 -1.026 1.661", "H 0.314 -0.397 3.011", "H -1.250 1.395 -0.809", "H 2.550 1.555 -1.503", "H -2.372 -1.807 1.624", "H -3.653 -3.067 -0.273", "H -3.521 -0.961 -1.420", "H -1.615 -2.867 -2.589", "H 0.692 -3.040 -0.056", "H 1.052 -2.637 -2.405", "H -2.084 2.000 0.486", "H 1.354 -0.286 -0.555", "H 2.881 1.097 0.771", "H 1.806 0.992 1.871", "H 0.096 2.713 0.356", "H 1.543 2.824 0.884", "H 1.661 2.797 -1.264", "H 0.096 0.025 -1.549"], "the products' complex": ["N -1.643 1.519 -0.519", "Si 0.175 0.615 -0.545", "N 0.862 2.165 -0.973", "N -0.428 -0.533 -1.701", "Si 0.443 -1.881 -2.340", "N 0.889 -3.119 -1.215", "Si 2.147 -3.110 -0.024", "N 1.827 -2.354 1.493", "F 1.718 -0.149 -0.570", "F -1.394 2.194 2.253", "O -3.720 1.106 2.616", "O 0.007 0.301 1.088", "O 0.633 3.725 1.450", "H -1.856 2.069 -1.356", "H -1.715 2.138 0.302", "H 1.382 -2.917 2.217", "H 1.819 2.145 -1.321", "H -1.405 -0.483 -1.981", "H -0.468 -2.506 -3.336", "H 1.685 -1.447 -3.022", "H 0.145 -3.796 -1.030", "H 2.464 -4.522 0.320", "H 3.321 -2.475 -0.665", "H 1.414 -1.420 1.474", "H 0.316 2.806 -1.547", "H -2.819 1.518 2.493", "H -3.541 0.175 2.808", "H -2.400 0.836 -0.416", "H -0.545 0.946 1.599", "H -0.128 3.227 1.836", "H 0.814 3.228 0.614"]}, "run_times": ["search by a learned potential (OrbMol-v2) plus a model of solvation (31 atoms): 1,074 s on 32 vCPUs (AMD EPYC).", "convergence of saddles, with the descents to their ends, by B3LYP-D4 in C-PCM water, in PySCF, 6 runs (31 atoms): 493 to 1,092 s each on 16 vCPUs (AMD EPYC, Intel Xeon).", "relaxation of the lowest candidates by B3LYP-D4 in C-PCM water, in PySCF, 5 runs (31 atoms): 476 to 854 s each on 16 vCPUs (AMD EPYC, Intel Xeon).", "vibrations by B3LYP-D4 in C-PCM water, in PySCF, 9 runs (31 atoms): 858 to 1,097 s each on 32 vCPUs (AMD EPYC, Intel Xeon).", "def2-TZVPD single points in PySCF, in four functionals in SMD water, and in ωB97M-V also in C-PCM and a vacuum, 11 runs (31 atoms): 607 to 1,014 s each on 8 vCPUs (AMD EPYC, Intel Xeon).", "search by a learned potential (OrbMol-v2) plus a model of solvation, 3 runs (12 to 21 atoms): 238 to 333 s each on 16 vCPUs (AMD EPYC).", "relaxation of the lowest candidates by B3LYP-D4 in C-PCM water, in PySCF, 2 runs (19 to 21 atoms): 188 to 500 s each on 8 vCPUs (AMD EPYC).", "vibrations by B3LYP-D4 in C-PCM water, in PySCF, 2 runs (19 to 21 atoms): 289 to 396 s each on 16 vCPUs (AMD EPYC).", "relaxation of the lowest candidates by B3LYP-D4 in C-PCM water, in PySCF, 2 runs (2 to 12 atoms): 12 to 105 s each on 4 vCPUs (AMD EPYC).", "vibrations by B3LYP-D4 in C-PCM water, in PySCF, 2 runs (2 to 12 atoms): 7 to 189 s each on 4 vCPUs (AMD EPYC).", "search by a learned potential (OrbMol-v2) plus a model of solvation (2 atoms): 11 s on 4 vCPUs (AMD EPYC).", "def2-TZVPD single points in PySCF, in four functionals in SMD water, and in ωB97M-V also in C-PCM and a vacuum, 4 runs (2 to 21 atoms): 11 to 404 s each on 4 vCPUs (AMD EPYC, Intel Xeon)."]}